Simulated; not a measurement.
{"formula": "In2TeSe2", "space_group": "C2/m", "property": "band gap", "method": {"name": "HSE06, without phonons or spin–orbit coupling, but for the values that name the coupling", "program": "dft"}, "notes": ["The change that spin–orbit coupling makes to the gap is from HSE06 made self-consistent with it.", "Coordinates of k are in the reciprocal axes of the conventional cell."], "caution": "The crystal's structure or ground state is in some doubt; see the notes after the results.", "values": {"band_gap_eV": 0.88, "gap_type": "indirect", "valence_top_at": "zone-boundary point k = (1, 0, 0)", "conduction_bottom_at": "Γ", "least_direct_gap_eV": 0.92, "least_direct_gap_at": "Γ", "band_gap_with_spin_orbit_eV": 0.9, "gap_type_with_spin_orbit": "direct, or nearly so", "least_direct_gap_with_spin_orbit_eV": 0.9}, "structure": {"cell": {"a": 20.822, "b": 4.094, "c": 6.855, "beta": 93.17}, "sites": [["In", "4i", 0.1149, 0, 0.4701], ["In", "4i", 0.3468, 0, 0.9632], ["Te", "4i", 0.2291, 0, 0.2601], ["Se", "4i", 0.0944, 0, 0.8339], ["Se", "4i", 0.4425, 0, 0.7037]], "relaxed_in": "r²SCAN+rVV10", "starting_structure": "a calculated one from the Alexandria database"}, "ground_state": {"method": "r²SCAN+rVV10", "program": "dft", "energy_above_hull_meV_per_atom": 43, "band_gap_eV": 0.6, "band_gap_with_spin_orbit_eV": 0.63, "magnetic_order": "none"}, "notes_on_the_results": {"notes": ["The remaining notes are on the crystal's structure and ground state.", "Another structure of this formula, one built by analogy with a form of Ga₂TeSe₂, in space group I4_1md, lies 34 meV per atom below the crystal."], "on_the_method": {"known_error": "In our tests on 27 semiconductors to which it gave under 1 eV, HSE06 missed the measured gap by 0.2 eV on average."}}, "run_times": {"this_property": ["HSE06 single point with band energies, 2 runs (10 atoms): 15 s (15 k-points, bands at 1 k-point) and 55 s (64 k-points, bands at 7 k-points) on 16 vCPUs (AMD EPYC).", "HSE06+SOC single point with band energies (10 atoms, 15 k-points, bands at 1 k-point): 1.9 min on 16 vCPUs (AMD EPYC).", "Together these used 49 vCPU-minutes."]}}